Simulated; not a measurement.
{"formula": "CuNiP2O7", "space_group": "P-1", "property": "magnetic ground state among collinear orders", "method": {"name": "r²SCAN+U (U = 3 eV on Cu and 2.4 eV on Ni)", "program": "dft", "known_error": "On oxides and halides with a U in our tests, it told rightly whether a magnet has a net moment or is an antiferromagnet in 158 of 184, missed measured ordered moments by 0.3 μB on average, and gave an order to 10 of 11 that really have none. Its competing phases and elements may have used any of our builds. Put on one zero, their energies agreed within 0.13 meV per atom in nine of ten, but about one magnetic run in fifty ended in another state."}, "notes": ["The moments are spins alone, and a site's is that within a sphere whose radius is about 0.4 of its atom's shortest bond.", "In our tests on ten oxides and oxychlorides of divalent Cu, the gap in r²SCAN with a U missed measured ones by 0.4 eV on average, and was from 1.0 too narrow to 0.4 too wide.", "Where Cu is beyond divalent, the gap and the moments can be false: r²SCAN with a U gave both to LaCuO₃, whose films are paramagnetic metals (Wang et al., arXiv:2504.07369, 2025)."], "caution": "Some of these results are doubtful; see the notes after them.", "structure": {"cell": {"a": 5.344, "b": 6.333, "c": 7.364, "alpha": 81.36, "beta": 87.87, "gamma": 71.8}, "sites": [["Cu", "2i", 0.2319, 0.3415, 0.3144], ["Ni", "2i", 0.1621, 0.8415, 0.8537], ["P", "2i", 0.2724, 0.3022, 0.8777], ["P", "2i", 0.319, 0.8109, 0.4123], ["O", "2i", 0.1005, 0.5472, 0.8217], ["O", "2i", 0.1025, 0.1494, 0.927], ["O", "2i", 0.1495, 0.0479, 0.3312], ["O", "2i", 0.1988, 0.6312, 0.3917], ["O", "2i", 0.4035, 0.8062, 0.6107], ["O", "2i", 0.4071, 0.2298, 0.6912], ["O", "2i", 0.4723, 0.2827, 0.0222]], "relaxed_in": "r²SCAN+U (U = 3 eV on Cu and 2.4 eV on Ni)", "starting_structure": "a guess, made by putting other elements into another crystal's structure, and relaxing or resizing it with learned potentials"}, "values": {"magnetic_order": "antiferromagnetic", "kind_of_order_is_decided_in_this_method": true, "net_moment_μB_per_formula_unit": 0.0, "site_moments_μB": {"Cu": [0.75, -0.75], "Ni": [1.74, -1.74]}, "list_of_orders": [{"order": "the ground state's order (spins opposed in all of the Cu–Ni pairs at 3.08 Å, all of the Ni–Ni pairs at 3.24 Å, all of the Cu–Ni pairs at 3.34 Å and all of the Cu–Cu pairs at 3.96 Å)", "energy_meV_per_magnetic_atom": -6.5}, {"order": "spins opposed in all of the Cu–Ni pairs at 3.08 Å, none of the Ni–Ni pairs at 3.24 Å, none of the Cu–Ni pairs at 3.34 Å and none of the Cu–Cu pairs at 3.96 Å", "energy_meV_per_magnetic_atom": -5.3}, {"order": "spins opposed in all of the Cu–Ni pairs at 3.08 Å, none of the Ni–Ni pairs at 3.24 Å, all of the Cu–Ni pairs at 3.34 Å and all of the Cu–Cu pairs at 3.96 Å", "energy_meV_per_magnetic_atom": -4.9}, {"order": "Cu opposed to Ni (spins opposed in all of the Cu–Ni pairs at 3.08 Å, none of the Ni–Ni pairs at 3.24 Å, all of the Cu–Ni pairs at 3.34 Å and none of the Cu–Cu pairs at 3.96 Å)", "energy_meV_per_magnetic_atom": -2.8}, {"order": "parallel spins", "energy_meV_per_magnetic_atom": 0}]}, "ground_state": {"method": "r²SCAN+U", "program": "dft", "energy_above_hull_meV_per_atom": 0}, "notes_on_the_results": {"notes": ["By their coarse meshes of k-points, the list's energies can be several meV off.", "Spins are opposed in all of the Cu–Ni pairs at 3.08 Å and in all of the Ni–Ni pairs at 3.24 Å.", "This is the lowest state found from 35 collinear starts. The list's distances and energies, per Cu or Ni atom, are from rougher runs with fewer k-points, on the structure relaxed from parallel spins. With the full k-points, and relaxed only where that promised a gain, this state lies 6.5 meV per Cu or Ni atom below parallel spins. Relaxing this order promised next to no gain, so its structure is the one to which the parallel start relaxed. The list leaves out further states, from −4.8 up.", "The electrons with a U may settle in several states, and this is the lowest that a search found in this cell."]}}